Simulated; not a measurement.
{"formula": "NbNi4Ir", "space_group": "F-43m", "property": "relaxed structure and formation energy", "method": {"name": "r²SCAN", "program": "dft", "known_error": "On magnetic metals in our tests, it missed measured formation enthalpies by 0.08 eV per atom and volumes by 2% on average. Its competing phases and elements may have used any of our builds. Put on one zero, their energies agreed within 0.13 meV per atom in nine of ten, but about one magnetic run in fifty ended in another state."}, "notes": ["A learned potential took the relaxation's first steps, and DFT finished it. No distortion of lower symmetry was looked for, except any that an order of spins or orbitals brings, so the crystal may be unstable against one.", "The values with spin–orbit coupling rest on a further run, with no atom moved and the spins started along c. All the others leave it out.", "The hull is built from a list of measured and predicted phases of these elements, in the same method. Most of those were relaxed by a learned potential and then loosely by DFT, which in a few left the potential's cell as it was.", "In our tests the cohesive energies of 22 transition metals missed by 0.4 eV per atom on average, and a compound carries its elements' errors in proportion.", "The states at the Fermi level are averaged over about 0.1 eV.", "The formation energy is relative to bcc Nb, ferromagnetic fcc Ni and fcc Ir.", "Our list of phases has no other structure of this formula, so none was compared."], "caution": "Some of these results are doubtful; see the notes after them.", "values": {"formation_energy_eV_per_atom": -0.285, "energy_above_hull_meV_per_atom": 5, "cohesive_energy_eV_per_atom": 5.65, "band_gap_eV": 0.0, "states_at_fermi_level_per_eV_per_atom": 0.55, "unenhanced_sommerfeld_coefficient_mJ_per_K2_per_mol_of_atoms": 1.3, "density_g_per_cm3": 11.97, "volume_Å3_per_atom": 12.02, "magnetic_order": "ferromagnetic", "kind_of_order_is_decided_in_this_method": true, "net_moment_μB_per_formula_unit": 1.73, "formation_energy_with_spin_orbit_eV_per_atom": -0.288, "band_gap_with_spin_orbit_eV": 0.0, "states_at_fermi_level_with_spin_orbit_per_eV_per_atom": 0.62, "dimensions_of_bonding": 3, "is_polar": false, "nearest_neighbours_Å": {"Ni–Ni": 2.32, "Nb–Ni": 2.74, "Ni–Ir": 2.74}, "neighbours": {"Nb": "12 Ni at 2.74 Å and 4 Ir at 2.86 Å", "Ni": "6 Ni (3 at 2.32 and 3 at 2.35 Å), 3 Ir at 2.74 Å and 3 Nb at 2.74 Å [icosahedron]", "Ir": "12 Ni at 2.74 Å and 4 Nb at 2.86 Å"}, "lowest_mixture_of_other_formulas": [{"formula": "NbNi2Ir", "space_group": "Cmcm", "share_of_atoms": 0.667, "formation_energy_eV_per_atom": -0.436, "structure_is_from": "OQMD"}, {"formula": "Ni", "share_of_atoms": 0.333}], "energy_above_that_mixture_meV_per_atom": 5}, "structure": {"cell": {"a": 6.607}, "sites": [["Nb", "4a", 0, 0, 0], ["Ni", "16e", 0.624, 0.624, 0.624], ["Ir", "4c", 0.25, 0.25, 0.25]], "relaxed_in": "r²SCAN", "before_relaxation": {"source": "a calculated one from the Alexandria database", "space_group": "F-43m", "cell": {"a": 6.672}, "sites": [["Nb", "4a", 0, 0, 0], ["Ni", "16e", 0.6243, 0.6243, 0.6243], ["Ir", "4c", 0.25, 0.25, 0.25]]}}, "notes_on_the_results": {"notes": ["DFT often gives a metal weak moments that the real one lacks, so this one's may not be real."]}, "run_times": {"relaxation_and_ground_state": ["The learned potential PET-OMat, first guess at the structure, which DFT may not use (6 atoms): 10 s on 4 vCPUs (AMD EPYC).", "r²SCAN single point, 11 runs: from 6 s (6 atoms, 432 k-points, light settings) to 34 s (12 atoms, 216 k-points, spin-polarised, light settings) on 4 vCPUs (AMD EPYC), summing to 2.8 min.", "r²SCAN single point, 3 runs (12 atoms, spin-polarised): from 18 s (216 k-points, light settings) to 20 s (864 k-points) on 16 vCPUs (AMD EPYC), summing to 58 s.", "r²SCAN relaxation (6 atoms, 8×8×8 k-mesh, spin-polarised, 5 steps): 17 s on 4 vCPUs (AMD EPYC).", "r²SCAN relaxation (12 atoms, 256 k-points, spin-polarised, 5 steps): 18 s on 16 vCPUs (AMD EPYC).", "r²SCAN single point, 2 runs (12 atoms, 216 k-points, spin-polarised, light settings): 3.6 min each on 4 vCPUs (AMD EPYC).", "r²SCAN single point with band energies (6 atoms, 12×12×12 k-mesh, bands at 108 k-points, spin-polarised): 25 s on 4 vCPUs (AMD EPYC).", "r²SCAN single point with density of states (6 atoms, 6×6×6 k-mesh, 12×12×12 k-mesh for the density of states, spin-polarised): 15 s on 4 vCPUs (AMD EPYC).", "r²SCAN+SOC single point with density of states (6 atoms, 6×6×6 k-mesh, 12×12×12 k-mesh for the density of states): 22 s on 16 vCPUs (AMD EPYC).", "Together these used 71 vCPU-minutes."]}}